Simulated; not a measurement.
{"formula": "ZrTa3C4", "space_group": "I4/mmm", "property": "a calculation that gave no result", "of": {"calculation": "a search for hops corrected by DFT", "settings": {"ion": "C", "by": "interstitial", "directions": 1}}, "method": {"name": "a search for hops corrected by DFT, for the crystal as relaxed in r²SCAN", "program": "UPET 0.3.1, and the DFT code"}, "structure": {"cell": {"a": 4.518, "c": 9.025}, "sites": [["Zr", "2a", 0, 0, 0], ["Ta", "2b", 0, 0, 0.5], ["Ta", "4d", 0, 0.5, 0.25], ["C", "4c", 0, 0.5, 0], ["C", "4e", 0, 0, 0.2532]], "relaxed_in": "r²SCAN", "starting_structure": "a calculated one, made by putting other elements into a structure from the Materials Project or the Crystallography Open Database and relaxing it with the learned potential PET-OMat"}, "ground_state": {"method": "r²SCAN", "program": "dft", "energy_above_hull_meV_per_atom": 17, "magnetic_order": "none"}, "notes_on_the_results": {"notes": ["No barrier is given for interstitial C, since one candidate hop's saddle wasn't reached or wasn't sought, and the learned potential's rough energy halfway along it, 0.65 eV in this supercell, leaves open that this hop gives a lower path, once 0.21 eV is allowed for that energy's error. The search ran in the learned potential PET-OMat, in a supercell of 64 atoms that repeats every 9.0 Å, with the crystal's lattice held. The interstitial is neutral, since the crystal is a metal. As the potential relaxes it in this supercell, without DFT, the interstitial can rest in several forms. Form A is at (0.00, 0.50, 0.43), with 1 Ta at 1.93 Å and 1 C at 1.28 Å. Form B, which is 0.12 eV higher, is at (0.20, 0.20, 0.34), with 3 Ta at 2.08 Å and 1 C at 1.43 Å. Form C, which is 0.34 eV higher, is at (0.23, 0.23, 0.43), with 3 Ta at 2.03 to 2.26 Å, 1 Zr at 2.11 Å and 2 C at 1.51 Å. Form D, which is 0.51 eV higher, is at (0.12, 0.12, 0.26), with 3 Ta at 2.03 to 2.27 Å and 1 C at 1.34 Å. In r²SCAN, form A is the lowest, and form B is 0.01 eV higher and form D is 0.39 eV higher. Energies are counted from the interstitial's lowest form, and the potential's values, in the same supercell, are in brackets. Those values, all of the potential's other figures below and the lengths of the hops come from structures that the potential relaxed and DFT didn't. The interstitial's hops calculated in r²SCAN are one from form B to form B, of 1.77 Å along a, with its saddle at 0.59 eV (0.53); one from form C to form C, in which 2 atoms move together, by 1.74 and 1.74 Å, at 0.71 eV (0.72); one from form A to form C, of 1.74 Å, at 0.71 eV (0.72); one from form A to form B, of 2.15 Å, at 0.71 eV (0.73); one from form B to form B, of 1.83 Å along ⟨112⟩, at 0.72 eV (0.59). The potential's own energies, on structures that it relaxed and DFT didn't, give 0.59 eV in this supercell. Taken as they stand, DFT's give a path along ⟨110⟩ at 0.71 eV. That figure is at best an upper limit, and doesn't count as a value. DFT starts each form from the potential's structure, and can relax it into another, so two forms with one energy in DFT may have become the same. Within one search, any second potential only recalculates the energies, with no atom moved, and its figures aren't given here."]}, "run_times": {"this_calculation": ["The learned potential PET-MAD, relaxations and nudged elastic bands for an interstitial's hops, then single points of the smaller cell in PET-OMat (65 atoms, at least 15 paths, minima and saddles relaxed again with 321 atoms): 4.2 h on 16 vCPUs (AMD EPYC).", "The learned potential PET-OMat, relaxations and nudged elastic bands for an interstitial's hops, then single points of the smaller cell in PET-MAD (65 atoms, at least 13 paths, minima and saddles relaxed again with 321 atoms): 62 min on 16 vCPUs (AMD EPYC).", "The learned potential PET-OMat, finite-difference Hessian to precondition DFT's steps, 8 runs (65 atoms): 33 to 47 s each on 4 vCPUs (AMD EPYC), summing to 5.3 min.", "r²SCAN single point, 24 runs (65 atoms, 75 k-points): 43 s to 1.9 min each on 16 vCPUs (AMD EPYC), summing to 29 min.", "Together these used 92 vCPU-hours."]}}